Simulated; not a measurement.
{"formula": "ZnSnF6", "space_group": "R-3", "property": "point defect", "of": {"defect": "Al on Sn's site"}, "method": {"name": "HSE06 supercell at one k-point, with the atoms held where r²SCAN left them after a search in PBEsol, and corrected for its size", "program": "VASP 6.6.1, with our DFT code for the band gap and the permittivities, and pydefect 0.10.1 for the correction", "known_error": "Only two deep acceptors' levels were checked, which were 0.06 and 0.13 eV deeper than measured; it binds localised holes less deeply than our study in r²SCAN, by up to 2 eV in the widest gaps."}, "notes": ["Charges from +1 to −1 were calculated, in a supercell of 64 atoms whose images lie 10.3 Å apart. There, at one mean-value k-point, away from Γ, VASP relaxed ten defect structures with PBEsol, and then, with r²SCAN, the best at each charge that the defect held. A relaxation stops, often at its first step in the second functional, once it is predicted to gain under 4 meV more in the first or 8 meV in the second, and that gain is counted. One that runs out of steps may have up to 50 meV left. The size correction (after Kumagai and Oba) uses a static permittivity of 5.7 to 6.4 by axis.", "Only the nearest neighbours are listed, so longer bonds may be left out.", "The remaining notes are on the crystal's structure and ground state.", "The gap of a halide in r²SCAN is typically 25 to 35% too narrow, by our tests."], "caution": "Some of these results are doubtful; see the notes after them.", "values": {"host_band_gap_eV": 6.36, "stable_charges": [0, -1], "further_charges_may_be_stable": true, "transition_levels": [{"charges": "0/-1", "above_valence_band_eV": 1.3, "below_conduction_band_eV": 5.06}]}, "structure": {"cell": {"a": 5.137, "c": 13.936}, "sites": [["Zn", "3a", 0, 0, 0], ["Sn", "3b", 0, 0, 0.5], ["F", "18f", 0.0037, 0.373, 0.2488]], "relaxed_in": "r²SCAN", "starting_structure": "a calculated one from the Materials Project"}, "ground_state": {"method": "r²SCAN", "program": "our DFT code", "energy_above_hull_meV_per_atom": 0, "magnetic_order": "none"}, "notes_on_the_results": {"notes": ["VASP then ran HSE06 on two of the defect's structures and on the perfect cell, with the atoms held. Those are the states that were stable in r²SCAN or might become so, and the hybrid hasn't tested any other charge. The valence-band top is the perfect cell's highest level, moved by r²SCAN's step from its k-point to the true top, and the gap of 6.4 eV is HSE06's by our DFT code. These values leave out spin–orbit coupling, which hardly changes the ground state's gap.", "As the Fermi level rises through the gap, the defect's charge goes from 0 to −1. (0/−1) lies 1.30 eV above the valence-band top and 5.06 eV below the conduction-band bottom. No positive state was found to be stable in the gap (but no starting structure put a second hole into the first one's distortion).", "Counting from the valence-band top, the study from r²SCAN's energies, in the same gap, has (0/−1) at 2.52 eV. That study's energy at a charge of 0 isn't plain r²SCAN's, whose self-interaction tends to spread a carrier. The trapped hole's energy is taken from its orbital, as calculated in the same structure without that carrier.", "At a charge of −1, it has 6 F at 1.83 Å, where Sn had 6 F at 1.97 Å. At a charge of 0, with one unpaired electron and 96% of the atoms' spin on two F, it has 6 F at 1.75 to 1.89 Å, where Sn had 6 F at 1.97 Å, and lies 0.3 Å off the site.", "With self-interaction taken out, the study in r²SCAN traps a hole 2.52 eV from the valence-band top, at a charge of 0. Methods can differ by half an eV or more on such a carrier, even on one structure.", "At a charge of +1, r²SCAN's own state would be stable. It is left out, since this method can't put a further hole's energy on the same footing as the trapped first one's, so the defect may well turn positive.", "HSE06 often makes so wide a gap too narrow, by a few tenths of an eV or, in the widest, by over 2 eV, so levels may lie further from one edge or both than is given, and one just inside the true gap may be missed."]}, "run_times": {"this_property": ["Our DFT code, r²SCAN single point (8 atoms, 98 k-points): 6 s on 4 vCPUs (AMD EPYC).", "Our DFT code, HSE06 single point (8 atoms, 4×4×4 k-mesh): 11 s on 16 vCPUs (AMD EPYC).", "Our DFT code, r²SCAN single point with band energies (8 atoms, 6×6×6 k-mesh, bands at 4 k-points): 7 s on 4 vCPUs (AMD EPYC).", "Our DFT code, r²SCAN DFPT Γ-point phonons, permittivity and Born charges with their ground state (8 atoms, 98 k-points, further k-points of its own for the field's response): 11 s on 16 vCPUs (AMD EPYC).", "pydefect, finite-size charge corrections, 18 runs: 2 to 3 s each on 4 vCPUs, summing to 39 s.", "Its runs, timed or not, include those on the perfect crystal, and the semilocal search for the defect's structures."]}}